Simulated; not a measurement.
{"formula": "Dy2O3", "space_group": "C2/m", "property": "Seebeck coefficient against doping and temperature", "of": {"carriers": "electrons"}, "method": {"name": "Boltzmann equation at a constant relaxation time, on r²SCAN's bands with spin–orbit coupling", "program": "VASP 6.6.1 and BoltzTraP2 26.3.1"}, "notes": ["The bands are VASP's, with its own PAW files, since our DFT code can't give spin–orbit coupling with the PAW files that we made to hold 4f in the core. So their gap without the coupling can differ from the ground state's.", "BoltzTraP2 interpolated the bands from 191 k-points that symmetry leaves distinct, and misses further points near the edges by about 2 meV.", "Each mass is that of one parabolic band with as many electrons and the same conductivity or Seebeck coefficient.", "The values without an axis are for grains of all orientations side by side. In so low a symmetry the axes are the conductivity's principal ones, which are found anew at each doping and temperature.", "While one sign of carrier conducts, the coefficient depends on how the relaxation time changes with energy, and not on its length. The second set of values has scattering in proportion to the density of states, which in doped crystals missed measurements by more, nearly always falling short, and sometimes had the wrong sign.", "The highest power factor is sought among the dopings of 10¹⁷ to 10²¹ per cm³ that give the coefficient the carriers' own sign, and leave the Fermi level within 0.5 eV of the gap.", "Doping only moves the Fermi level in the static crystal's bands, which is crude at 10²¹ per cm³. Phonon drag and polarons are left out, and whether the crystal can be so doped or so heated isn't calculated.", "The remaining notes are on the crystal's structure and ground state.", "Dy is calculated as trivalent, with its 4f electrons held in the core, so their moment and levels are left out. Its PAW file is pslibrary's, regenerated with an added f projector that was set by agreement with VASP.", "The gap in r²SCAN is usually too narrow, but the 4f levels that are left out, above all Pr's and Tb's, can really lie inside a wide gap, and make the real one narrower still."], "caution": "Some of these results are doubtful; see the notes after them.", "values": {"net_doping_per_cm3": [1e+18, 1e+19, 1e+20, 1e+21], "seebeck_coefficient_microvolt_per_K": {"300 K": [-503, -308, -133, -47], "600 K": [-606, -408, -221, -88], "900 K": [-671, -473, -280, -120]}, "seebeck_coefficient_with_scattering_by_density_of_states_microvolt_per_K": {"300 K": [-444, -250, -83, -1], "600 K": [-534, -337, -150, -30], "900 K": [-594, -396, -204, -62]}, "seebeck_coefficient_by_axis_microvolt_per_K": {"best conducting": {"300 K": [-505, -310, -136, -43], "600 K": [-606, -408, -220, -84], "900 K": [-666, -468, -276, -114]}, "second": {"300 K": [-494, -298, -122, -46], "600 K": [-618, -420, -232, -80], "900 K": [-677, -479, -284, -105]}, "third": {"300 K": [-510, -314, -141, -56], "600 K": [-594, -396, -210, -107], "900 K": [-673, -475, -286, -146]}}, "conductivity_over_relaxation_time_1e18_per_ohm_m_s": {"300 K": [0.025, 0.25, 2.3, 15], "600 K": [0.021, 0.21, 2.0, 14], "900 K": [0.018, 0.17, 1.7, 13]}, "conductivity_over_relaxation_time_by_axis_1e18_per_ohm_m_s": {"best conducting": {"300 K": [0.036, 0.36, 3.4, 22], "600 K": [0.03, 0.3, 2.9, 21], "900 K": [0.025, 0.25, 2.4, 19]}, "second": {"300 K": [0.021, 0.21, 1.8, 14], "600 K": [0.017, 0.17, 1.6, 12], "900 K": [0.015, 0.15, 1.4, 11]}, "third": {"300 K": [0.018, 0.18, 1.8, 9.1], "600 K": [0.016, 0.16, 1.4, 9.7], "900 K": [0.013, 0.13, 1.2, 9.9]}}, "fermi_level_above_the_conduction_band_bottom_eV": {"300 K": [-0.09, -0.02, 0.06, 0.24], "600 K": [-0.24, -0.12, 0.02, 0.22], "900 K": [-0.41, -0.23, -0.05, 0.2]}, "conductivity_mass_in_electron_masses": {"300 K": [1.1, 1.1, 1.2, 1.9], "600 K": [1.3, 1.4, 1.4, 2.0], "900 K": [1.6, 1.6, 1.7, 2.1]}, "seebeck_mass_in_electron_masses": {"300 K": [1.1, 1.1, 1.1, 1.6], "600 K": [1.2, 1.2, 1.2, 1.5], "900 K": [1.3, 1.3, 1.3, 1.5]}, "highest_power_factor_over_relaxation_time_1e10_W_per_m_K2_s": {"300 K": 4.1, "600 K": 12, "900 K": 20}, "doping_at_that_power_factor_per_cm3": {"300 K": 9e+19, "600 K": 4e+20, "900 K": 6e+20}, "seebeck_coefficient_at_that_power_factor_microvolt_per_K": {"300 K": -138, "600 K": -126, "900 K": -148}, "gap_of_these_bands_eV": 4.56}, "structure": {"cell": {"a": 13.91, "b": 3.486, "c": 8.596, "beta": 100.07}, "sites": [["Dy", "4i", 0.135, 0, 0.487], ["Dy", "4i", 0.1907, 0, 0.1373], ["Dy", "4i", 0.4669, 0, 0.1869], ["O", "2a", 0, 0, 0], ["O", "4i", 0.0287, 0, 0.6564], ["O", "4i", 0.2941, 0, 0.3764], ["O", "4i", 0.3251, 0, 0.0299], ["O", "4i", 0.3721, 0, 0.7175]], "relaxed_in": "r²SCAN", "starting_structure": "a calculated one from the Open Quantum Materials Database"}, "ground_state": {"method": "r²SCAN", "program": "our DFT code", "energy_above_hull_meV_per_atom": 27, "magnetic_order_without_4f_moments": "none"}, "notes_on_the_results": {"notes": ["The bands have a gap of 4.56 eV, against a gap of 4.58 eV without spin–orbit coupling. The 4f electrons of Dy are held in the core. That leaves out their moments, which would scatter the carriers, and their levels, which may lie in the gap and trap them.", "Within 0.3 eV of their bottom, the conduction bands have minima at the zone-boundary point k = (1, 0, 0) (one valley). Here k is in the reciprocal axes of the conventional cell. Valleys with a barrier of under 15 meV between them count as one.", "The remaining notes are on the crystal's structure and ground state.", "The crystal lies 27 meV per atom above another structure of this formula, one from the Materials Project in space group Ia-3."], "on_the_method": {"known_error": "In our only tests with gaps over 1 eV in r²SCAN, on three oxides and TiCoSb, whose gaps reach 2.2 eV, it fell short of all 14 measured coefficients, typically by a third."}}, "run_times": {"this_property": ["VASP, r²SCAN single point (15 atoms, 36 k-points, light settings): 2.2 min on 4 vCPUs (AMD EPYC).", "VASP, r²SCAN single point (15 atoms, 108 k-points): 75 s on 16 vCPUs (AMD EPYC).", "VASP, r²SCAN single point with band energies (15 atoms, 60 k-points, bands at 125 k-points): 2.9 min on 16 vCPUs (AMD EPYC).", "VASP, r²SCAN+SOC single point with band energies, 2 runs (15 atoms, 60 k-points): 16 min (bands at 64 k-points) and 29 min (bands at 167 k-points) on 16 vCPUs (AMD EPYC).", "BoltzTraP2, band interpolation and Boltzmann transport (15 atoms, 15 bands, 191 irreducible k-points): 7 s on 4 vCPUs (AMD EPYC).", "BoltzTraP2, band interpolation and search for valleys (15 atoms, 15 bands, 191 irreducible k-points): 4 s on 4 vCPUs (AMD EPYC).", "Together these used 13 vCPU-hours."]}}